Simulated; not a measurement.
{"series": "adsorption of a growth species, as the face changes (reaction: InCl(g) → InCl*; crystal: InP; cover: none)", "what_changes": "the face", "about": "These values are gathered from the members' own records, and the series may have further members that aren't given here. A pair of members is compared in the methods that have both. The methods disagree on it if two put it in opposite orders, each by more than any stated margin, and it's otherwise too close to tell if one is within that margin. Signs are counted likewise. A percentage is null where the mean size is within the margin. Agreement between methods doesn't show that they're right.", "quantities": [{"quantity": "the adsorption energy, in eV", "methods_and_checks": ["Plane-wave PAW DFT on slabs in VASP 6.6.1, with no zero-point terms. A learned potential proposed the structures, r²SCAN+rVV10 converged them, and any other method is a single point on those. This sort of step hasn't been checked against measurements. Where 17 of our saddles' energies from the gas were set against experiments, mostly for small molecules on silicon and metals, r²SCAN+rVV10 was off by 0.38 eV on average (70% of their mean size), and too low in 16. On the same structures the error was 0.30 eV (55%) in rev-vdW-DF2, 0.28 eV (51%) in RPBE. These checks, and any counts of repeated searches, are from calculations in our DFT code, another code. On our DFT code's structures for 81 cases, VASP's barriers and energies differed from that code's by a mean 0.016 eV in r²SCAN+rVV10 (1.4% of their mean size), by 0.009 eV or less in HSE06-D3(BJ) and RPBE (under 1%), and by 0.031 eV in rev-vdW-DF2 (3%). In the 38 quickest of 64 cases that were repeated whole, r²SCAN+rVV10's values differed by a median 0.013 eV (1%). But three of those searches ended with another path or site, and had values up to fourfold, or 1.5 eV, apart. RPBE has no dispersion term, so can put a state that dispersion binds, as it does a large adsorbed molecule, far too high. The methods' agreement is therefore also counted without it."], "members": [{"member": "(001)-2×4 with mixed dimers", "r²SCAN+rVV10": -1.47, "HSE06-D3(BJ)": -1.55, "rev-vdW-DF2": -1.31, "RPBE": -0.59}, {"member": "(110)", "r²SCAN+rVV10": -1.68, "HSE06-D3(BJ)": -1.76, "rev-vdW-DF2": -1.42, "RPBE": -0.62}], "agreement": {"margin": 0.03, "all methods but RPBE": {"on_each_member's_sign": {"agree": 2, "disagree": 0}, "on_each_pair's_order": {"agree": 1, "disagree": 0}}, "all methods": {"on_each_member's_sign": {"agree": 2, "disagree": 0}, "on_each_pair's_order": {"agree": 0, "disagree": 0, "too_close_to_tell": 1}}, "HSE06-D3(BJ) against r²SCAN+rVV10": {"on_each_member's_sign": {"agree": 2, "disagree": 0}, "on_each_pair's_order": {"agree": 1, "disagree": 0}, "mean_difference": -0.08, "mean_absolute_difference_as_percent_of_the_mean_size": 5.1, "mean_absolute_difference_in_changes_between_members_as_percent_of_their_mean_size": 0.0}, "rev-vdW-DF2 against r²SCAN+rVV10": {"on_each_member's_sign": {"agree": 2, "disagree": 0}, "on_each_pair's_order": {"agree": 1, "disagree": 0}, "mean_difference": 0.21, "mean_absolute_difference_as_percent_of_the_mean_size": 13.3, "mean_absolute_difference_in_changes_between_members_as_percent_of_their_mean_size": 47.6}, "RPBE against r²SCAN+rVV10": {"on_each_member's_sign": {"agree": 2, "disagree": 0}, "on_each_pair's_order": {"agree": 0, "disagree": 0, "too_close_to_tell": 1}, "mean_difference": 0.97, "mean_absolute_difference_as_percent_of_the_mean_size": 61.6, "mean_absolute_difference_in_changes_between_members_as_percent_of_their_mean_size": 85.7}}}]}